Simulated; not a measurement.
{"title": "A matched pair for the selective deposition of Ru: RuCpEt(CO)₂, with no inhibitor, on TaN(100) and on SiO₂", "precursor": "RuCpEt(CO)₂ [dicarbonyl(cyclopentadienyl)(ethyl)ruthenium]", "co-reactant": "H₂ [hydrogen]", "series": ["Selective deposition: RuCpEt(CO)₂ [dicarbonyl(cyclopentadienyl)(ethyl)ruthenium], with no inhibitor, on two surfaces. The first is each member in turn, and the second is amorphous SiO₂ with 4.1 OH per nm²", "Selective deposition: each precursor, with no inhibitor, on two surfaces. The first is bare cubic TaN(100), distorted, and the second is amorphous SiO₂ with 4.1 OH per nm²"], "method": "Plane-wave PAW DFT, on periodic slabs. Learned potentials quenched any glass and proposed the poses and paths, and r²SCAN+rVV10 refined the lowest, so it gives the structures, bond lengths and charges. The other functionals' energies are single points on those structures, with hybrids only where the slab has a gap. A lower pose or path may exist, and only a few sorts of first reaction were searched.", "known_errors": "Such calculations failed our test of whether they predict a measured selectivity. A kinetic rule, which we fixed beforehand, turned their energies into a call of growth on one surface, on the other, or with no selectivity. It was right for 22 of 50 published cases (44%), where always saying “no selectivity” is right for 25. Of the 25 selective cases it got 6 and had 3 backwards, and it called 9 of the other 25 selective. Where all the functionals agreed it was right for 19 of 38. On 24 further cases it got 11, as does that same guess. This tests the slabs, the energies and that rule together, and says nothing of any one energy's accuracy. The simpler comparisons of rates that are given here weren't tested themselves, and neither they nor the methods' agreement should be read as a forecast of whether or where a film grows. Each surface is one small, ideal patch, which is taken to stay as it is. A rate is that of the most reactive site that was found, however scarce, so a face with few such sites can seem as reactive as one with many. Steps, grain boundaries, dirt, later reactions, the precursor's decomposition in the gas and the growth of nuclei are left out, so a ratio of first steps' rates isn't a film's selectivity. This method's transition states missed our check against measurements: r²SCAN+rVV10 put 18 of 19, mostly of small molecules on silicon and metals, lower against the gas than experiments do, and was off by 0.38 eV on average (76% of their mean size, or 3.7 decades in a rate at 250 °C), and rev-vdW-DF2 by 0.30 eV (59%). A second check judged r²SCAN+rVV10's mean errors by pass marks that we fixed beforehand. Its measurements are mostly of small molecules, and its desorptions mostly of weakly bound ones, near 200 K. The 55 free-energy barriers to desorption from metals were 22% off, mostly too high, which passes, but is no better than guessing one value for all (rev-vdW-DF2 was 30% off, mostly too low, and misses). Without Au and Ag r²SCAN+rVV10's error is 32%, which would miss. The 31 on bare oxides and graphite were 18% off, which passes (rev-vdW-DF2 was 29% off, and misses). The 20 prefactors of desorption were 1.5 decades off, mostly too high, which only just passes, but is no better than guessing one value for all. The 16 free-energy barriers to a first reaction on metals were 26% off, mostly too low, which misses (rev-vdW-DF2 was 26% off, mostly too low, and misses). The 14 free-energy barriers to a layer's decomposition on metals were 51% off, mostly too high, which misses, and is no better than guessing one value for all (rev-vdW-DF2 was 50% off, and misses). The worst was four times too high, in a perfect layer that left its fragments no free site, and 3 more layers gave no value. The 10 chances that a precursor reacts at a collision were 4.2 decades off, too high in 8, which misses, and is no better than guessing one value for all (rev-vdW-DF2 was 4.0 decades off, too high in 8, and misses). About half of those references are our estimates from the dose that saturates a face, whereas the calculation is for its best site. The 12 chances that H₂ or CH₄ reacts at a collision with a metal were 1.6 decades off, too high in 12, which passes (rev-vdW-DF2 was 1.0 decades off, too high in 10, and passes). The 43 full layers' densities were 27% off, which misses. On metals the outcome was right for 42 of 43 molecules that react on heating, and 18 of 27 that leave whole, which misses. Another 5 of its slowest cases hadn't ended. No rate was checked for a precursor of Mo, Ru or Hf, on a native oxide, or for any precursor on a layer. The TaN(100) slab isn't in its lowest form. The values here count from the slab as it was prepared, unless they say otherwise. We didn't test whether a state has taken a lower form. Our TaN(100) has only three planes, which may be too few. The SiO₂ slab isn't in its lowest form. The values here count from the slab as it was prepared, unless they say otherwise.", "definitions": "Energies are electronic ones, in eV, with no zero-point term. A binding energy, a top and a reaction energy count from the surface and the molecule apart, and are negative where they lie lower. A reaction's top is its highest saddle, or what stands in for one, and its products may lie higher still. Its barrier is that top above the whole molecule's bound state, as it's given. No barrier was searched between that state and the gas or a path's start, so the desorption barrier is taken as the binding's size. A reaction's values are those of the site where its path was followed, and its product may lie lower at another. A table of the fastest reaction's rates takes each method's own fastest at each temperature. A star marks what is bound to the surface, and ·H a molecule or ligand that has taken up a hydrogen.", "rates": {"about": "Rates are by transition-state theory, from each named method's energies on r²SCAN+rVV10's structures, with a value for each temperature. The spread is the range of the methods' logarithms. rev-vdW-DF2 and optB88-vdW are close kin, so their agreement shows little. Gases are ideal, with their translation, rigid rotation, symmetry number and spin. Calculated vibrations are r²SCAN+rVV10's harmonic ones, of the whole molecule and of the surface's light atoms that it engages. A small imaginary one counts as real, and any under 50 cm⁻¹ is raised to that. Estimated vibrations come from a rule of ours, which turns a gas's rigid motions into soft vibrations and is fitted to calculated ones, so their prefactors are only typical ones. On 919 calculated states, most of them outside that fit, it misses the free energy's thermal part by 12% on average (about 13-fold in a rate at 280 °C), and by far more with bulky ligands, so it's shifted to match a like calculated state where there is one. Where H₂ meets a precursor's fragment, the estimate for a top or an added product is instead the median of the like calculated ones, which misses those by 7% on average. Every site is taken to cover 0.2 nm², to match the calculated one, to ignore its neighbours and to trap each molecule that strikes it while it's empty. Desorption follows from that by detailed balance. “At once” marks a constant over kT/h, about 10¹³ s⁻¹, where this theory fails and no spread is given. A reaction's rate is how fast an unreacted site is converted for good, if that were its only reaction. A product can fall back until its by-product leaves, or until a further step uses it up, which is assumed to take a second. Only the time that a site spends unreacted is counted, so a rate can exceed that step's. An H atom that splits off an arriving molecule on a metal is assumed not to return. The rate includes the wait for a molecule, so it can't exceed the collisions, and methods that all reach that limit may still differ on the barrier. Tunnelling, other conformers and a weakly bound molecule's free gliding are left out, so the spread isn't the whole error. These are single steps on an ideal face, and not rates of growth.", "celsius": [150, 250, 350], "pressures_Pa": {"precursor": 10, "co-reactant": 100}}, "surfaces": {"TaN(100)": {"is": "bare cubic TaN(100), distorted", "note": "Real cubic TaN has vacancies. This perfect, thin slab distorts, which lifts one top N in four and lowers the energy by about 0.17 eV for each top Ta. That pattern is this cell's, not a measured one, and an adsorbate can change it.", "work_function_eV": {"r²SCAN+rVV10": 3.34}}, "SiO₂": {"is": "amorphous SiO₂ with 4.1 OH per nm²", "note": "This is one patch of 1.5 nm² of one glass, whose sites differ from each other and from other patches'. It has strained small rings, and hollows about 5 Å deep.", "slab's_band_edges_from_the_vacuum_eV": {"r²SCAN+rVV10": {"highest_filled": -8.15, "lowest_empty": -1.93}, "HSE06-D3(BJ)": {"highest_filled": -9.09, "lowest_empty": -1.75}}}}, "precursor_on_the_clean_surfaces": {"TaN(100)": {"cell": "1.54 nm², 96 atoms before the gas, 3×3 k-points and 540 eV", "doubts": ["Some of these results are doubtful; see the notes after them."], "whole_molecule": {"held_by": "4 bonds between its C and the face's Ta and 2 bonds between its O and the face's Ta", "shortest_distances_Å": {"its C to the face's Ta": 2.17, "its O to the face's Ta": 2.13}, "its_most_stretched_bond": "C–O, by 9%", "bader_charge_of_the_bound_molecule_e": -1.46, "binding_energy_eV": {"r²SCAN+rVV10": -2.98, "rev-vdW-DF2": -2.53, "optB88-vdW": -2.66, "spread": "0.45 eV (15%)"}, "vibrations": "calculated", "desorption": {"log10_prefactor_per_second_at_250_C": 20.2, "log10_rate_constant_per_second": {"r²SCAN+rVV10": [-15.2, -8.4, -3.8], "rev-vdW-DF2": [-9.8, -4.0, -0.2], "optB88-vdW": [-11.3, -5.3, -1.2], "spread": [5.4, 4.4, 3.6]}}}, "fastest_reaction_by_r²SCAN+rVV10_at_250_C": {"equation": "RuCpEt(CO)₂ → Ru(C₅H₅)(CO)₂* + Et*", "doubts": ["Some of these results are doubtful; see the notes after them."], "sort": "scission of its Ru–Et bond", "lengths_at_its_top_Å": {"Ru–C, parting": 2.42}, "bader_charge_of_the_gas's_atoms_at_its_end_e": -2.08, "barrier_eV": {"r²SCAN+rVV10": 0.58, "rev-vdW-DF2": 0.58, "optB88-vdW": 0.62, "spread": "0.04 eV (7%)"}, "top_eV": {"r²SCAN+rVV10": -2.4, "rev-vdW-DF2": -1.95, "optB88-vdW": -2.04, "spread": "0.45 eV (19%)"}, "reaction_energy_eV": {"r²SCAN+rVV10": -4.21, "rev-vdW-DF2": -3.55, "optB88-vdW": -3.77, "spread": "0.66 eV (16%)"}, "vibrations": "calculated", "log10_prefactor_per_second_at_250_C": 13.2, "notes_on_the_results": {"doubts": ["Its reaction energy is that of a lower form of the product, to which no way was calculated."]}}, "log10_rate_of_the_fastest_reaction_per_site_per_second": {"r²SCAN+rVV10": [4.2, 4.2, 4.1], "rev-vdW-DF2": [4.2, 4.2, 4.1], "optB88-vdW": [4.2, 4.2, 4.1], "spread": [0.0, 0.0, 0.0]}, "other_reactions": [{"equation": "RuCpEt(CO)₂ → RuC₉H₁₀O₂*, with new covalent bonds", "doubts": ["Some of these results are doubtful; see the notes after them."], "r²SCAN+rVV10": {"top_eV": -2.19, "reaction_energy_eV": -2.9}, "notes_on_the_results": {"doubts": ["At 250 °C its product mostly falls back.", "Its reaction energy is that of a lower form of the product, to which no way was calculated."]}}, {"equation": "RuCpEt(CO)₂ → C₉H₉O₂Ru* + H*, by C–H scission, on the face's metal atoms", "r²SCAN+rVV10": {"top_eV": -1.56, "reaction_energy_eV": -3.23}}, {"equation": "RuCpEt(CO)₂ → C₉H₉O₂Ru* + H*, by C–H scission, with the H going to the face's N", "doubts": ["Some of these results are doubtful; see the notes after them."], "r²SCAN+rVV10": {"top_eV": -1.48, "reaction_energy_eV": -2.42}, "notes_on_the_results": {"doubts": ["At 250 °C its product mostly falls back.", "Its reaction energy is that of a lower form of the product, to which no way was calculated."]}}], "notes_on_the_results": {"doubts": ["The single point of the bound molecule has a force of 0.13 eV/Å, where the run that made its structure had 0.02. That run had no spin, and the single point has moments."]}}, "SiO₂": {"cell": "1.45 nm², 101 atoms before the gas, 1×1 k-points and 540 eV", "doubts": ["Some of these results are doubtful; see the notes after them."], "whole_molecule": {"held_by": "2 hydrogen bonds between its O and the face's H", "shortest_distances_Å": {"its O to the face's H": 1.78}, "bader_charge_of_the_bound_molecule_e": 0.03, "binding_energy_eV": {"r²SCAN+rVV10": -1.08, "rev-vdW-DF2": -0.96, "optB88-vdW": -1.32, "HSE06-D3(BJ)": -1.16, "ωB97M-V": -1.03, "spread": "0.36 eV (33%)"}, "vibrations": "calculated", "desorption": {"log10_prefactor_per_second_at_250_C": 19.2, "log10_rate_constant_per_second": {"r²SCAN+rVV10": [7.8, 10.0, 11.4], "rev-vdW-DF2": [9.1, 11.1, 12.4], "optB88-vdW": [4.9, 7.6, 9.5], "HSE06-D3(BJ)": [6.8, 9.2, 10.8], "ωB97M-V": [8.3, 10.4, 11.8], "spread": [4.2, 3.5, 2.9]}}}, "fastest_reaction_by_r²SCAN+rVV10_at_250_C": {"equation": "O–H* + RuCpEt(CO)₂ → O–Ru(C₅H₅)(CO)₂* + C₂H₆", "doubts": ["Its top is the highest structure on the lowest way through all that DFT's search calculated, and may be no true saddle.", "Some of these results are doubtful; see the notes after them."], "sort": "exchange of its Et with the face's O–H", "lengths_at_its_top_Å": {"O–H, parting": 1.42, "Ru–C, parting": 2.34, "H–C, forming": 1.39, "Ru–O, forming": 3.1}, "barrier_eV": {"r²SCAN+rVV10": 1.19, "rev-vdW-DF2": 1.11, "optB88-vdW": 1.16, "HSE06-D3(BJ)": 1.22, "ωB97M-V": 1.09, "spread": "0.13 eV (11%)"}, "top_eV": {"r²SCAN+rVV10": 0.11, "rev-vdW-DF2": 0.14, "optB88-vdW": -0.16, "HSE06-D3(BJ)": 0.06, "ωB97M-V": 0.06, "spread": "0.30 eV (273%)"}, "reaction_energy_with_the_by_product_in_the_gas_eV": {"r²SCAN+rVV10": -1.17, "rev-vdW-DF2": -1.12, "optB88-vdW": -1.42, "HSE06-D3(BJ)": -1.27, "ωB97M-V": -1.4, "spread": "0.30 eV (26%)"}, "desorption_barrier_of_the_by_product_eV": {"r²SCAN+rVV10": 0.19, "rev-vdW-DF2": 0.16, "optB88-vdW": 0.24, "HSE06-D3(BJ)": 0.19, "ωB97M-V": 0.19, "spread": "0.08 eV (42%)"}, "vibrations": "calculated", "log10_prefactor_per_second_at_250_C": 14.1, "notes_on_the_results": {"doubts": ["An approximate top stands in for its transition state, so its rate is rough."]}}, "log10_rate_of_the_fastest_reaction_per_site_per_second": {"r²SCAN+rVV10": [-2.1, -2.0, -1.8], "rev-vdW-DF2": [-2.5, -2.2, -2.0], "optB88-vdW": [1.0, 0.6, 0.4], "HSE06-D3(BJ)": [-1.5, -1.5, -1.4], "ωB97M-V": [-1.5, -1.4, -1.4], "spread": [3.5, 2.8, 2.4]}, "other_reactions": [{"equation": "O–H* + RuCpEt(CO)₂ → O–RuEt(CO)₂* + CpH", "doubts": ["Some of these results are doubtful; see the notes after them."], "r²SCAN+rVV10": {"top_eV": 0.49, "reaction_energy_with_the_by_product_in_the_gas_eV": 1.08, "the_same_with_the_product_settled_to_a_lower_form_which_the_rates_do_not_use_eV": 0.85}, "notes_on_the_results": {"doubts": ["Its rate has the by-product leave before the product takes its settled form, which has more bonds to the face. If the two go together, the reaction may last more readily than its rate says, by up to 2.1 decades in r²SCAN+rVV10 at 250 °C."]}}, {"equation": "RuCpEt(CO)₂ → Ru(C₅H₅)Et(CO)* + CO", "r²SCAN+rVV10": {"top_eV": 1.34, "reaction_energy_with_the_by_product_in_the_gas_eV": 1.46, "the_same_with_the_product_settled_to_a_lower_form_which_the_rates_do_not_use_eV": 1.31}}], "notes_on_the_results": {"doubts": ["D3's coefficients for Ru switch near these structures, by a step of about 0.08 eV for each such atom, so HSE06-D3(BJ)'s values are less sure."]}}}, "co_reactant_on_the_clean_surface": {"TaN(100)": {"cell": "1.54 nm², 96 atoms before the gas, 3×3 k-points and 510 eV", "doubts": ["Some of these results are doubtful; see the notes after them."], "whole_molecule": {"held_by": "no bond or hydrogen bond, going by distances", "shortest_distances_Å": {"its H to the face's Ta": 2.24}, "bader_charge_of_the_bound_molecule_e": 0.0, "binding_energy_eV": {"r²SCAN+rVV10": -0.19, "rev-vdW-DF2": -0.08, "optB88-vdW": -0.08, "spread": "0.11 eV (58%)"}, "vibrations": "calculated", "desorption": {"log10_rate_constant_per_second": {"r²SCAN+rVV10": ["at once", "at once", "at once"], "rev-vdW-DF2": ["at once", "at once", "at once"], "optB88-vdW": ["at once", "at once", "at once"]}}}, "fastest_reaction_by_r²SCAN+rVV10_at_250_C": {"equation": "H₂ → H* + H*, on the face's metal atoms", "doubts": ["Some of these results are doubtful; see the notes after them."], "sort": "scission of its H–H bond on the face's metal atoms", "lengths_at_its_top_Å": {"H–H, parting": 1.07}, "bader_charge_of_the_gas's_atoms_at_its_end_e": -0.92, "barrier_eV": {"r²SCAN+rVV10": 0.33, "rev-vdW-DF2": 0.38, "optB88-vdW": 0.4, "spread": "0.07 eV (21%)"}, "top_eV": {"r²SCAN+rVV10": 0.13, "rev-vdW-DF2": 0.3, "optB88-vdW": 0.32, "spread": "0.19 eV (146%)"}, "reaction_energy_eV": {"r²SCAN+rVV10": -1.17, "rev-vdW-DF2": -0.83, "optB88-vdW": -0.94, "spread": "0.34 eV (29%)"}, "vibrations": "calculated", "log10_prefactor_per_second_at_250_C": 12.2, "notes_on_the_results": {"doubts": ["By r²SCAN+rVV10 at 250 °C its H could return within a second, so its rate holds only if that H is carried off."]}}, "log10_rate_of_the_fastest_reaction_per_site_per_second": {"r²SCAN+rVV10": [2.4, 2.7, 2.9], "rev-vdW-DF2": [0.4, 1.1, 1.5], "optB88-vdW": [0.2, 0.9, 1.4], "spread": [2.2, 1.8, 1.5]}, "other_reactions": [{"equation": "H₂ → H* + H*, with one H going to the face's N", "r²SCAN+rVV10": {"top_eV": 0.4, "reaction_energy_eV": -0.54}, "notes_on_the_results": {"doubts": ["At 250 °C its product mostly falls back."]}}], "notes_on_the_results": {"doubts": ["The single point of the bound molecule has a force of 0.13 eV/Å, where the run that made its structure had 0.02. That run had no spin, and the single point has moments."]}}}, "co_reactant_on_what_the_precursor_leaves_at_250_C": {"SiO₂": {"the_fragment": "It's the product of O–H* + RuCpEt(CO)₂ → O–Ru(C₅H₅)(CO)₂* + C₂H₆. The fragment is taken as given. By r²SCAN+rVV10 at 250 °C and 10 Pa it forms at 10^-2.0 s⁻¹ for each site. That first reaction has doubts of its own. An atom that is called the face's may be the fragment's.", "cell": "1.45 nm², 115 atoms before the gas, 1×1 k-points and 540 eV", "whole_molecule": {"held_by": "no bond or hydrogen bond, going by distances", "shortest_distances_Å": {"its H to the face's H": 2.19}, "bader_charge_of_the_bound_molecule_e": 0.01, "binding_energy_eV": {"r²SCAN+rVV10": -0.1, "rev-vdW-DF2": -0.09, "optB88-vdW": -0.11, "HSE06-D3(BJ)": -0.11, "ωB97M-V": -0.1, "spread": "0.02 eV (20%)"}, "vibrations": "calculated", "desorption": {"log10_rate_constant_per_second": {"r²SCAN+rVV10": ["at once", "at once", "at once"], "rev-vdW-DF2": ["at once", "at once", "at once"], "optB88-vdW": ["at once", "at once", 13.1], "HSE06-D3(BJ)": ["at once", "at once", 13.1], "ωB97M-V": ["at once", "at once", "at once"]}}}, "fastest_reaction_by_r²SCAN+rVV10_at_250_C": {"equation": "Ru(C₅H₅)(CO)₂* + H₂ → RuH(C₅H₅)(CO)₂* + H*, with that H on an atom that held the fragment, and then RuC₇H₆O₂ leaves to the gas", "doubts": ["Some of these results are doubtful; see the notes after them."], "sort": "scission of its H–H bond across the fragment's bond to the face", "lengths_at_its_top_Å": {"H–H, parting": 0.76, "H–O, forming": 2.11, "Ru–H, forming": 2.37}, "barrier_eV": {"r²SCAN+rVV10": 1.15, "rev-vdW-DF2": 1.13, "optB88-vdW": 1.13, "HSE06-D3(BJ)": 1.19, "ωB97M-V": 1.19, "spread": "0.06 eV (5%)"}, "top_eV": {"r²SCAN+rVV10": 1.06, "rev-vdW-DF2": 1.04, "optB88-vdW": 1.02, "HSE06-D3(BJ)": 1.08, "ωB97M-V": 1.09, "spread": "0.07 eV (7%)"}, "reaction_energy_with_the_by_product_in_the_gas_eV": {"r²SCAN+rVV10": 0.25, "rev-vdW-DF2": 0.29, "optB88-vdW": 0.64, "HSE06-D3(BJ)": 0.24, "ωB97M-V": 0.35, "spread": "0.40 eV (160%)"}, "desorption_barrier_of_the_by_product_eV": {"r²SCAN+rVV10": 0.9, "rev-vdW-DF2": 0.83, "optB88-vdW": 1.1, "HSE06-D3(BJ)": 1.02, "ωB97M-V": 0.96, "spread": "0.27 eV (30%)"}, "vibrations": "calculated", "log10_prefactor_per_second_at_250_C": 12.0, "notes_on_the_results": {"doubts": ["Its by-product was taken away and the rest relaxed. A short scan of any bond that held it met nothing harder than the reaction itself, but no saddle was searched for, so the rate is an upper limit."]}}, "log10_rate_of_the_fastest_reaction_per_site_per_second": {"r²SCAN+rVV10": [-8.7, -6.1, -4.4], "rev-vdW-DF2": [-8.5, -6.0, -4.2], "optB88-vdW": [-8.3, -5.8, -4.1], "HSE06-D3(BJ)": [-8.9, -6.3, -4.5], "ωB97M-V": [-9.0, -6.4, -4.6], "spread": [0.7, 0.6, 0.5]}, "other_reactions": [{"equation": "Ru(C₅H₅)(CO)₂* + H₂ → RuH(CO)₂* + CpH", "r²SCAN+rVV10": {"top_eV": 1.81, "reaction_energy_with_the_by_product_in_the_gas_eV": 1.3}, "notes_on_the_results": {"doubts": ["At its path's end the fragment's metal has lost its last bond to the face, which the equation doesn't show."]}}]}}, "comparison": {"about": "These are calculated steps on ideal slabs, and no forecast of whether or where a film grows, even where the methods agree. A rule that we built on such steps called 22 of 50 published cases of selective deposition rightly (44%), where always saying “no selectivity” gets 25. What follows comes from the same states as the rates above. The precursor's uptake is how often an empty site gains it for at least a second. Where the bound molecule stays that long, every collision is assumed to count, less any that a calculated saddle before that state turns back. Otherwise it's the collisions times the chance of its likeliest reaction that leaves its central atom there. It has a range where a product can fall back or carry that atom off, or where the whole molecule, if it ignored its neighbours, would fill most sites but leaves within a second, as the further step that uses that state up takes a second or no time. Where r²SCAN+rVV10 has a by-product leave within that second, its calculated exit is the further step, and gives no range.", "log10_of_the_precursor's_uptake_on_TaN(100)_over_that_on_SiO₂": {"r²SCAN+rVV10": [6.3, 6.1, 5.9], "rev-vdW-DF2": [6.7, 6.4, 6.2], "optB88-vdW": [3.1, 3.5, 3.8], "spread": [3.6, 2.9, 2.4]}, "at_250_C": "By r²SCAN+rVV10, on TaN(100) the precursor binds by 3.0 eV and stays, and is assumed to be taken up at every collision, which is an upper limit, as any barrier on its way in is left out. On SiO₂ the precursor is taken up by reacting (O–H* + RuCpEt(CO)₂ → O–Ru(C₅H₅)(CO)₂* + C₂H₆), at very roughly 10^-2 s⁻¹. On SiO₂ the top is approximate, so the rate is rough. Its calculated uptake is at least tenfold faster on TaN(100) by all 3 methods. It's over 1 s⁻¹ on both by optB88-vdW."}, "run_times": {"about": "Measured hours of all the calculations that this pair draws on, most of which other records share. A card is a GPU.", "programs": ["dft", "dft", "PET-MAD-S 1.6.0", "simple-dftd3 1.7"], "r²SCAN+rVV10": {"core_hours": 3386.43, "card_hours": 0.09}, "rev-vdW-DF2": {"core_hours": 197.97}, "optB88-vdW": {"core_hours": 204.68}, "HSE06-D3(BJ)": {"core_hours": 2.03, "card_hours": 0.11}, "ωB97M-V": {"core_hours": 4.29, "card_hours": 0.27}, "searches, and other runs": {"core_hours": 619.49, "card_hours": 0.26}}}